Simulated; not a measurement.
{"formula": "Hf8Pd3Ag", "space_group": "P4/mmm", "property": "electric field gradients and quadrupole couplings", "method": {"name": "r²SCAN", "program": "our DFT code", "known_error": "In our tests on 74 crystals, 83 quadrupole couplings of various elements lay typically 10% from the measured ones, and within 25% four times in five, though small ones can be far off."}, "notes": ["The gradients are for atoms at rest. Vzz is the tensor's principal value of largest size. A coupling is the size of eQVzz/h, for the isotope's tabulated quadrupole moment Q (Stone, IAEA, INDC(NDS)-0833, 2021). A site's number counts its element's sites in the structure's order.", "Spin–orbit coupling is left out, which can move the gradients at and beside Hf. In our tests it moved some heavy elements' by next to nothing, and Bi's in Bi₂Se₃ by over half."], "caution": "Some of these results are doubtful; see the notes after them.", "values": {"sites": {"Hf1": {"Vzz_1e21_V_per_m2": 7.88, "asymmetry": 0.0, "Vzz_axis": "along c", "isotope": "177Hf", "quadrupole_coupling_size_MHz": 642, "highest_NQR_line_MHz": 138}, "Hf2": {"Vzz_1e21_V_per_m2": 3.81, "asymmetry": 0.0, "Vzz_axis": "along c", "isotope": "177Hf", "quadrupole_coupling_size_MHz": 311, "highest_NQR_line_MHz": 66.6}, "Hf3": {"Vzz_1e21_V_per_m2": 7.39, "asymmetry": 0.0, "Vzz_axis": "along c", "isotope": "177Hf", "quadrupole_coupling_size_MHz": 602, "highest_NQR_line_MHz": 129}, "Hf4": {"Vzz_1e21_V_per_m2": 7.27, "asymmetry": 0.0, "Vzz_axis": "along c", "isotope": "177Hf", "quadrupole_coupling_size_MHz": 592, "highest_NQR_line_MHz": 127}, "Pd1": {"Vzz_1e21_V_per_m2": -6.26, "asymmetry": 0.0, "isotope": "105Pd", "quadrupole_coupling_size_MHz": 99.9, "highest_NQR_line_MHz": 30.0}, "Pd2": {"Vzz_1e21_V_per_m2": -6.57, "asymmetry": 0.0, "isotope": "105Pd", "quadrupole_coupling_size_MHz": 105, "highest_NQR_line_MHz": 31.5}, "Ag": {"Vzz_1e21_V_per_m2": -7.06, "asymmetry": 0.0}}}, "structure": {"cell": {"a": 3.255, "c": 22.181}, "sites": [["Hf", "2g", 0, 0, 0.1678], ["Hf", "2g", 0, 0, 0.323], ["Hf", "2h", 0.5, 0.5, 0.0777], ["Hf", "2h", 0.5, 0.5, 0.4134], ["Pd", "1a", 0, 0, 0], ["Pd", "2h", 0.5, 0.5, 0.2459], ["Ag", "1b", 0, 0, 0.5]], "relaxed_in": "r²SCAN", "starting_structure": "a guess, made by putting other elements into another crystal's structure, and relaxing or resizing it with learned potentials"}, "ground_state": {"method": "r²SCAN", "program": "our DFT code", "energy_above_hull_meV_per_atom": 2, "magnetic_order": "none"}, "notes_on_the_results": {"notes": ["The gradient at Pd1 and Pd2 is what is left of large parts that cancel. In our repeats of gradients over 0.3 × 10²¹ V/m² that passed our other checks, our DFT code's and VASP's sizes differed by over a quarter at 3 of 36 sites of Pd and 12 of 55 of Pt.", "At Pd1, Pd2 and Ag, a coarser mesh of k-points may change the gradient by up to a quarter, or by 0.04 × 10²¹ V/m² where it is small."]}, "run_times": {"this_property": ["Our DFT code, r²SCAN single point with electric field gradients (12 atoms, 784 k-points): 21 s on 16 vCPUs (AMD EPYC).", "Our DFT code, r²SCAN single point with electric field gradients (12 atoms, 484 k-points): 35 s on 4 vCPUs (AMD EPYC).", "Together these used 7.9 vCPU-minutes."]}}